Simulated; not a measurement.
{"formula": "Sc2GeSe4", "space_group": "Fd-3m", "property": "point defect", "of": {"defect": "interstitial Sc"}, "method": {"name": "r²SCAN+rVV10 supercell at one k-point, searched from several starting structures in PBEsol, corrected for its size, and set against HSE06's band edges", "program": "VASP 6.6.1, with our DFT code for the band edges and the permittivity, and pydefect 0.10.1 for the correction"}, "notes": ["Charges from +3 to −3 were calculated, in a supercell of 56 atoms whose images lie 11.3 Å apart. There, at one mean-value k-point, away from Γ, VASP relaxed 20 defect structures with PBEsol, and then, with r²SCAN+rVV10, the best at each charge that the defect held. A relaxation stops, often at its first step in the second functional, once it is predicted to gain under 4 meV more in the first or 8 meV in the second, and that gain is counted. One that runs out of steps may have up to 50 meV left. The size correction (after Kumagai and Oba) uses a static permittivity of 21."], "caution": "Some of these results are doubtful; see the notes after them.", "structure": {"origin_choice": 2, "cell": {"a": 11.253}, "sites": [["Sc", "16c", 0, 0, 0], ["Ge", "8b", 0.375, 0.375, 0.375], ["Se", "32e", 0.2402, 0.2402, 0.2402]], "relaxed_in": "r²SCAN+rVV10", "starting_structure": "a calculated one from the Open Quantum Materials Database"}, "values": {"host_band_gap_eV": 1.25, "stable_charges": null, "transition_levels": [{"charges": "+3/+2", "above_valence_band_eV": 0.25, "below_conduction_band_eV": 1.0}, {"charges": "+2/+1", "above_valence_band_eV": null, "below_conduction_band_eV": null}, {"charges": "+1/0", "above_valence_band_eV": null, "below_conduction_band_eV": null}], "formation_energy_with_fermi_level_at_valence_band_top_eV": {"+3": 1.82, "+2": 2.08, "+1": null, "0": null}, "formation_energy_with_fermi_level_in_mid_gap_eV": null, "growth_for_these_energies": {"favours_the_defect": "most", "chemical_potentials_from_elements_at_0_K_eV": {"Sc": -4.21}, "in_equilibrium_with": ["the phases into which the crystal would decompose, in its place", "elemental Ge", "solid GeSe from Alexandria", "solid Sc₂Se₃ from the Materials Project"]}, "opposite_growth": {"chemical_potentials_from_elements_at_0_K_eV": {"Sc": -4.31}, "in_equilibrium_with": ["the phases into which the crystal would decompose, in its place", "solid GeSe from Alexandria", "solid Sc₂Se₃ from the Materials Project", "solid GeSe₂ from the Materials Project"], "adds_to_formation_energy_eV": 0.1}, "unpaired_electrons": {"+3": 0, "+2": 1, "+1": 0, "0": 1}}, "ground_state": {"method": "r²SCAN+rVV10", "program": "our DFT code", "energy_above_hull_meV_per_atom": 88, "magnetic_order": "none"}, "notes_on_the_results": {"notes": ["Aligned by the mean electrostatic potential, HSE06's valence-band top lies 0.05 eV below r²SCAN+rVV10's, and its conduction-band bottom 0.38 eV above r²SCAN+rVV10's, whose gap is 0.82 eV with the supercell's settings. Unless it is said below, a deep level stays put while those edges move, so its depth changes by that edge's shift.", "No negative state was found to be stable in the gap (though the crossing (0/−1) lies only 0.05 eV inside the conduction band). It isn't clear whether one of its orbitals shifts with a band edge from r²SCAN to HSE06, which leaves its formation energy unsettled.", "At a charge of +3, it has 6 Se at 2.63 to 3.02 Å and 1 Ge at 2.84 Å, and one Ge atom has moved 2.0 Å away from it. At a charge of +2, with one unpaired electron and 54% of the atoms' spin on one Sc, it has 6 Se at 2.68 to 2.99 Å and 1 Ge at 2.88 Å, and one Ge atom has moved 2.0 Å away from it. At a charge of 0, with one unpaired electron and 30% of the atoms' spin on one Sc, it has 2 Ge at 2.69 to 3.24 Å and 6 Se at 2.71 to 2.99 Å, and one Ge atom has moved 1.5 Å off its site.", "At a charge of +1 it or the atoms near it can rearrange, but the best such structure that was found misses being stable by 0.39 eV where it comes nearest: it has 4 Se at 2.55 to 2.78 Å and 1 Ge at 2.77 Å, and one Ge atom has moved 1.4 Å away from it.", "These energies put the crystal 88 meV per atom above its competing phases of other formulas, so it is taken as level with them, which narrows the chemical potentials' range or fixes them.", "The following capture's numbers are only for information, and aren't settled, since the energy of one of its two charges isn't. At a charge of +1 the defect can capture a hole from the valence-band top, which frees 0.80 eV. The atoms then rearrange, by 24.2 amu^½ Å in mass-weighted distance, and give 1.08 eV to phonons, which is more than that, so it gives off no light. Of that relaxation, 0.12 eV is the correction for the cell's size, mostly for the ions' polarisation beyond it. The motion and its forces are only those within the cell. An atom moves by 1.5 Å or more, so that distance is too long if a like site lies nearer. By the forces that set off that motion, the phonons' mean energy is 7 meV, and so the Huang–Rhys factor is 166. The two states' parabolas cross 0.02 eV up, which is the classical barrier to capture without light. Any error in HSE06's gap passes into these energies. This capture is at the level (+2/+1), 0.80 eV above the valence-band top and 0.45 eV below the conduction-band bottom. That isn't among the levels above, since the state at a charge of +1 misses being stable by 0.39 eV where it comes nearest. In that state, it has 4 Se at 2.55 to 2.78 Å and 1 Ge at 2.77 Å, and one Ge atom has moved 1.4 Å away from it.", "Where Sc has a partly filled d or f shell, its levels are less sure, since r²SCAN misplaces such a shell. That near the valence-band top, and at so high a charge, (+3/+2) may not lie in the gap at all, given the error of the correction for the cell's size.", "The closed shell at a charge of +1 came out unstable beside a stable open one, from whose structure it wasn't started. So a lower form or spin of it may have been missed, and its energy and levels aren't settled. That charge may be the lowest in mid-gap, so the energy there isn't settled.", "These numbers aren't settled, and are only for information. The charges that came out stable are +3, +2 and 0. With the Fermi level at the valence-band top, the formation energy came out at 2.87 eV at a charge of +1, 2.90 eV at 0, 4.20 eV at −1 and 5.94 eV at −2. Counted from the valence-band top, the runs put the level (+2/0) at 0.41 eV. In mid-gap the formation energy came out at 2.90 eV.", "With the Fermi level at the valence-band top, the formation energy is 8.89 eV at a charge of −3. By these runs that charge is never stable, and in a larger cell the defect may not keep it.", "No growth is in equilibrium with so unstable a crystal. Its own atoms' chemical potentials are on average 0.09 eV higher than those that are used, and one element's may be many times that, which would shift the formation energies, but not the levels.", "Each charge's spin was chosen at a k-point that splits degenerate levels, and in PBEsol unless another came close there, so a higher one may be the true one. Only its likeliest places were calculated, so a lower one may have been missed. At a charge of +3 and +2 it has pushed one Ge so far that it may have taken that atom's site, and left that atom as the interstitial. The two may then cost less apart. Only the nearest neighbours are listed, so longer bonds may be left out.", "The remaining notes are on the crystal's structure and ground state.", "Another structure of this formula, one built by analogy in space group Pnma, lies 16 meV per atom below the crystal.", "At its size, the gap in r²SCAN+rVV10 is typically 20 to 40% too narrow, by our tests, and can be under half the real one."], "on_the_method": {"known_error": "This sort of defect wasn't checked systematically, but donors' levels deeper than 0.1 eV were 0.4 eV from measured ones on average, and anion vacancies' 0.6 eV; formation energies were 0.5 eV off for Schottky and Frenkel pairs, nearly all in halides, and a like calculation of neutral oxygen vacancies was 0.8 eV off."}}, "run_times": {"this_property": ["Our DFT code, r²SCAN single point, 2 runs (14 atoms): 8 s (3×3×3 k-mesh) and 10 s (5×5×5 k-mesh) on 4 vCPUs (AMD EPYC).", "Our DFT code, r²SCAN single point with band energies, 3 runs (14 atoms, 4×4×4 k-mesh): from 12 s (bands at 15 k-points) to 16 s (bands at 33 k-points) on 4 vCPUs (AMD EPYC), summing to 42 s.", "Our DFT code, HSE06 single point with band energies (14 atoms, 4×4×4 k-mesh, bands at 2 k-points): 1.9 min on 16 vCPUs (AMD EPYC).", "Our DFT code, r²SCAN single point with band energies (14 atoms, 4×4×4 k-mesh, bands at 4 k-points): 9 s on 4 vCPUs (AMD EPYC).", "Our DFT code, r²SCAN DFPT Γ-point phonons, permittivity and Born charges with their ground state (14 atoms, 4×4×4 k-mesh, 6×6×6 k-mesh for the density and further k-points of its own for the field's response): 73 s on 16 vCPUs (AMD EPYC).", "pydefect, finite-size charge corrections, 28 runs: 2 to 4 s each on 4 vCPUs, summing to 70 s.", "Its runs, timed or not, include those on the perfect crystal, and any on an element, but not those behind its hull of competing phases."]}}